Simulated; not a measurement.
{"formula": "K2Sm2PaSe6", "space_group": "C2/m", "property": "electric field gradients and quadrupole couplings", "method": {"name": "r²SCAN+rVV10", "program": "our DFT code", "known_error": "In our tests on 74 crystals, none a known magnet or with a U, 83 quadrupole couplings lay typically 10% from the measured ones, but small ones can be far off, and in four salts with nearly degenerate d orbitals Fe's Mössbauer splittings were mostly 1.6 to 3 times too large."}, "notes": ["The gradients are for atoms at rest. Vzz is the tensor's principal value of largest size. A coupling is the size of eQVzz/h, for the isotope's tabulated quadrupole moment Q (Stone, IAEA, INDC(NDS)-0833, 2021). A site's number counts its element's sites in the structure's order.", "Spin–orbit coupling is left out, which can move the gradients at and beside Pa. In our tests it moved some heavy elements' by next to nothing, and Bi's in Bi₂Se₃ by over half.", "The gradients are those of the magnetic state, whose order, uneven filling of the orbitals or slight distortion can give a site a gradient or an asymmetry that the structure's symmetry forbids. Where it makes a site's atoms differ, the largest is given. An NQR line leaves out the hyperfine field of that order, which would split it.", "Any hyperfine field from the 4f moments of Sm is left out.", "The remaining notes are on the crystal's structure and ground state.", "Few compounds of Pa have been made, so a missing competing phase is likelier than usual.", "Sm is calculated as trivalent, with its 4f electrons held in the core, so their moment and levels are left out. Its PAW file is pslibrary's, regenerated with an added f projector that was set by agreement with VASP.", "Sm's empty 4f level may really lie below the conduction band, and narrow the gap.", "A partly filled 5f shell has several states in r²SCAN, and a calculation can end in one that is up to 0.1 eV per atom above the lowest, with another gap and another ranking of the magnetic orders.", "r²SCAN puts the filled 5f levels of protactinium too high and the empty ones too low, so the real gap may be much wider than r²SCAN's.", "The ground state's values with spin–orbit coupling are our DFT code's without it, plus the changes that VASP finds in r²SCAN, since our DFT code can't add it with our PAW files that hold 4f electrons in the core.", "r²SCAN+rVV10 can choose the wrong magnetic order, or give one to a crystal that really has none."], "caution": "The crystal's structure or ground state is in some doubt; see the notes after the results.", "values": {"sites": {"K": {"Vzz_1e21_V_per_m2": -1.12, "asymmetry": 0.1, "Vzz_axis": "at 45° to its shortest bond (to Se)", "isotope": "39K", "quadrupole_coupling_size_MHz": 1.64, "highest_NQR_line_MHz": 0.821}, "Sm": {"Vzz_1e21_V_per_m2": null}, "Pa": {"Vzz_1e21_V_per_m2": null}, "Se1": {"Vzz_1e21_V_per_m2": -2.55, "asymmetry": 0.07}, "Se2": {"Vzz_1e21_V_per_m2": -1.43, "asymmetry": 0.8}}}, "structure": {"cell": {"a": 7.315, "b": 12.631, "c": 8.038, "beta": 107.85}, "sites": [["K", "4g", 0, 0.1685, 0], ["Sm", "4h", 0, 0.3338, 0.5], ["Pa", "2c", 0, 0, 0.5], ["Se", "4i", 0.2566, 0, 0.2927], ["Se", "8j", 0.2335, 0.164, 0.7075]], "relaxed_in": "r²SCAN+rVV10", "starting_structure": "a calculated one from the Alexandria database"}, "ground_state": {"method": "r²SCAN+rVV10", "program": "our DFT code", "energy_above_hull_meV_per_atom": 17, "magnetic_order_without_4f_moments": "ferromagnetic", "kind_of_order_is_decided_in_this_method": false}, "notes_on_the_results": {"notes": ["In 10²¹ V/m², Vzz comes out as +3.45 (asymmetry 0.20) at Sm. That isn't given as a value, since the 4f electrons are frozen as a round shell, which leaves out their own gradient.", "In 10²¹ V/m², Vzz comes out as +7.5 (asymmetry 0.39) at Pa. That isn't given as a value, since the f shell may be partly filled, and this calculation can't be relied on for which of its orbitals are filled.", "The remaining notes are on the crystal's structure and ground state.", "The ground state's moments on protactinium are the spins alone, without the orbital moments that spin–orbit coupling brings. The real moments on protactinium, and their order, may be quite different, or they may vanish.", "The magnetic order is undecided, since the lowest states are too close to rank with confidence."]}, "run_times": {"this_property": ["Our DFT code, r²SCAN+rVV10 single point with electric field gradients (11 atoms, 108 k-points, spin-polarised): 25 s on 16 vCPUs (AMD EPYC)."]}}